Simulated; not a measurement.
{"formula": "V5O9", "space_group": "P-1", "property": "relaxed structure and ground state", "method": {"name": "PBEsol", "program": "VASP 6.6.1", "in_general": "The crystal is relaxed with density functional theory in VASP, a plane-wave PAW code, using PBEsol, a GGA functional, with spin. DFT starts from a learned potential's guess (PET-MAD or PET-OMat) where that lies near the starting structure, and from the starting structure too where the guess goes far. A few collinear magnetic orders are tried wherever a moment survives, and the relaxation keeps the starting symmetry unless such an order lowers it. All this is at 0 K, for perfectly ordered crystals, without zero-point energy, spin–orbit coupling, a Hubbard U or long-range dispersion forces. VASP gives the energies, forces and stresses, and our own optimiser moves the atoms and the cell, with the stress corrected for the finite cutoff.", "caveats": ["The ground state's runs didn't search the filling of the open d or f shell, so a state of lower energy, perhaps with a gap, may have been missed."]}, "structure": {"cell": {"a": 5.44, "b": 6.98, "c": 8.301, "alpha": 69.15, "beta": 75.26, "gamma": 70.7}, "sites": [["V", "1a", 0, 0, 0], ["V", "1c", 0, 0.5, 0], ["V", "2i", 0.2853, 0.1713, 0.58], ["V", "2i", 0.2809, 0.6745, 0.5747], ["V", "2i", 0.3412, 0.6658, 0.2051], ["V", "2i", 0.344, 0.1614, 0.2058], ["O", "2i", 0.027, 0.6865, 0.7597], ["O", "2i", 0.0632, 0.7045, 0.4192], ["O", "2i", 0.0879, 0.6933, 0.0783], ["O", "2i", 0.2592, 0.9656, 0.1387], ["O", "2i", 0.2843, 0.9901, 0.8011], ["O", "2i", 0.3094, 0.9706, 0.4592], ["O", "2i", 0.3749, 0.349, 0.9777], ["O", "2i", 0.409, 0.3509, 0.3222], ["O", "2i", 0.4138, 0.3666, 0.6343]], "relaxed_in": "PBEsol", "starting_structure": "a measured one from the Crystallography Open Database", "before_relaxation": {"space_group": "P-1", "cell": {"a": 5.472, "b": 7.002, "c": 8.352, "alpha": 69.5, "beta": 75.09, "gamma": 71.01}, "sites": [["V", "1a", 0, 0, 0], ["V", "1c", 0, 0.5, 0], ["V", "2i", 0.2776, 0.1763, 0.5753], ["V", "2i", 0.2829, 0.6731, 0.5795], ["V", "2i", 0.3466, 0.6634, 0.203], ["V", "2i", 0.35, 0.1549, 0.208], ["O", "2i", 0.0272, 0.6879, 0.7593], ["O", "2i", 0.063, 0.7005, 0.4184], ["O", "2i", 0.085, 0.6939, 0.0793], ["O", "2i", 0.2566, 0.9657, 0.1373], ["O", "2i", 0.2822, 0.9892, 0.8004], ["O", "2i", 0.3109, 0.9667, 0.4596], ["O", "2i", 0.3743, 0.3509, 0.977], ["O", "2i", 0.4056, 0.3499, 0.3226], ["O", "2i", 0.4173, 0.3655, 0.6333]]}}, "values": {"volume_Å3_per_atom": 9.81, "density_g_per_cm3": 4.82, "formation_energy_eV_per_atom": -2.429, "band_gap_eV": 0.0, "magnetic_order": "ferromagnetic", "net_spin_moment_μB_per_formula_unit": 7.0, "largest_atomic_spin_moment_μB": 1.18}, "measured": ["Measured at an unlisted temperature: a = 5.472 Å, b = 7.002 Å, c = 8.352 Å, α = 69.50°, β = 75.09° and γ = 71.01° (Journal of Solid State Chemistry, 1991; COD 1008536). The relaxed volume is 1.8% smaller. In the measured cell, the relaxed fractional coordinates put every atom within 0.06 Å of its measured place."], "notes_on_the_results": {"notes": ["Relaxed V₅O₉: space group P-1, 28 atoms in the primitive cell, 9.81 Å³ per atom, 4.82 g/cm³", "Neighbours: V1, V2, V3, V4, V5 and V6 have 6 O at 1.79 to 2.13 Å [VO₆ octahedron, uneven bonds, angles 77 to 106°]. O1, O2, O3, O4, O5 and O7 have 3 V at 1.79 to 2.05 Å. O6 and O9 have 4 V at 1.94 to 2.10 Å. O8 has 4 V (2 at 2.01, 1 at 2.05 and 1 at 2.13 Å). The shortest V–V distance is 2.74 Å.", "Formation energy: −2.429 eV per atom, from bcc V (space group Im-3m) and O₂ molecules.", "Magnetism: ferromagnetic, with a net moment of 7.00 μB per formula unit (μ₀M = 0.594 T). The moments within atomic spheres, whose radii are about 0.4 of each atom's shortest bond and so grow with it, are V1 1.15, V2 1.18, V3 0.96, V4 1.03, V5 1.05, V6 1.12, O1 −0.07, O2 −0.06, O3 −0.05, O4 −0.07, O5 −0.05, O7 −0.05 μB.", "This is the lowest state found from 26 collinear starts. On the structure relaxed from parallel spins, rougher runs with fewer k-points give the states these energies in meV per V, by the share of pairs that are opposed: parallel, 0; all of V3–V4 at 2.74 Å, none of V3–V6 at 2.90 Å, none of V4–V5 at 2.97 Å, none of V2–V4 at 3.42 Å, none of V4–V6 at 3.46 Å and none of V1–V6 at 3.54 Å, +23; none of V3–V4 at 2.74 Å, all of V3–V6 at 2.90 Å, none of V4–V5 at 2.97 Å, none of V2–V4 at 3.42 Å, none of V4–V6 at 3.46 Å and none of V1–V6 at 3.54 Å, +31. With each relaxed and with the full k-points, the best other state lies 19.1 meV per V higher. The list leaves out further states, from +36 up.", "Band gap (PBEsol): none, so it is a metal. The density of states at the Fermi level, averaged over about 0.1 eV, is 0.48 per eV per atom. Its spin polarisation is 97%, in favour of the majority spin. It is on the verge of being a half-metal, and isn't counted as one: the minority spin has a gap of 2.62 eV, with the Fermi level within 0.05 eV of its upper edge."]}, "run_times": {"this_calculation": ["The learned potential PET-OMat, first guess at the structure, which DFT may not use (28 atoms): 11 s on 4 vCPUs (AMD EPYC).", "VASP, PBEsol single point, 34 runs: from 3.0 min (28 atoms, 60 k-points, light settings) to 3.6 h (56 atoms, 30 k-points, spin-polarised, light settings) on 32 vCPUs, summing to 23 h.", "The learned potential PET-OMat, finite-difference Hessian to precondition DFT's relaxation, 3 runs: from 17 s (28 atoms) to 28 s (56 atoms) on 4 vCPUs (AMD EPYC), summing to 73 s.", "VASP, PBEsol relaxation, 4 runs (spin-polarised): from 73 min (28 atoms, 90 k-points, 7 steps) to 4.7 h (56 atoms, 40 k-points, 10 steps) on 32 vCPUs, summing to 13 h.", "VASP, PBEsol single point with band energies (28 atoms, 192 k-points, bands at 319 k-points, spin-polarised): 73 min on 32 vCPUs (AMD EPYC).", "Together these used 1212 vCPU-hours."]}}